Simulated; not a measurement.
{"title": "Cl₂ breaking the Ge–Ge back bond of (*Ge)₃GeCl, on Ge(111), with one H on each top Ge atom", "sort": "cleavage of a back bond", "process": "chemical etching, by neutral molecules or atoms in a vacuum, with no ions, light or solvent", "equation": "(*Ge)₃GeCl + Cl₂(g) → (*Ge)₂GeCl₂ + *GeCl", "notation": "A star marks an atom that is bound to the rest of the solid, a dot a dangling bond, and (g) one molecule or atom in the gas.", "surface": "Ge(111), with one H on each top Ge atom. On the reacting Ge atom, Cl took the place of H.", "molecules": ["Cl₂, chlorine"], "series": [{"series": "A molecule breaks one of a surface atom's bonds (the proton's relay: none; the surface: Ge(111), with one H on each top Ge atom; the site: 1; the bond: to *Ge (a back bond); the atom's end groups: Cl; the atom's bonds to the solid: 3)", "what_changes": "the etchant", "here": "Cl₂"}, {"series": "A molecule breaks one of a surface atom's bonds (the etchant: Cl₂; the proton's relay: none; the surface: Ge(111), with one H on each top Ge atom; the site: 1; the bond: to *Ge (a back bond); the atom's bonds to the solid: 3)", "what_changes": "the atom's end groups", "here": "Cl"}, {"series": "A molecule breaks one of a surface atom's bonds (the etchant: Cl₂; the proton's relay: none; the atom's end groups: Cl; the atom's bonds to the solid: 3; the kind of bond: one to the solid)", "what_changes": "the surface and its site, and where an atom has unlike bonds the one that breaks", "here": "Ge(111), with one H on each top Ge atom; site 1; (*Ge)₃GeCl; bond to *Ge (a back bond)"}, {"series": "A molecule breaks one of a surface atom's bonds (the etchant: Cl₂; the proton's relay: none; the surface: Ge(111), with one H on each top Ge atom; the site: 1; the atom's end groups at first: Cl; the kind of bond: one to the solid; the earlier steps' gas: HCl)", "what_changes": "the number of earlier steps on that atom", "here": "0, (*Ge)₃GeCl, bond to *Ge (a back bond)"}, {"series": "A molecule breaks one of a surface atom's bonds (the etchant: X₂; the proton's relay: none; the surface: Ge(111), with one H on each top Ge atom; the site: 1; the bond: to *Ge (a back bond); the atom's end groups: X; the atom's bonds to the solid: 3)", "what_changes": "the halogen X", "here": "Cl"}], "method": {"slab": "The slab was cut from the bulk crystal, with 3 bilayers and an H-capped back. The lowest bilayer and its H are held. For this record DFT relaxed all but the 27 held atoms of the slab's 72 (Ge₅₄H₁₇Cl), in a periodic cell of 12.00 by 12.00 Å at 120° (1.25 nm²) that is 27.5 Å high. The cell's sides and the held atoms' places were set beforehand, with our DFT code, another plane-wave PAW code.", "dft": "Plane-wave PAW DFT in VASP 6.6.1, with a cutoff of 500 eV, a 2×2 mesh of k-points shifted from Γ by 0.5 and 0.5 of a step, Gaussian smearing of 0.01 eV and a dipole correction. Each gas is one molecule in a box, at the same cutoff. The PAW datasets are VASP's Cl_h, Ge_GW, Ge_d and H_GW, whose projectors are applied in real space on slabs. Of an element's two, the one with the d shell as valence is for its atoms in the bonds that the search named, those that leave, those bound to N, O or F before the step, and a gas's. Structures were converged on r²SCAN+rVV10's own forces, to 0.045 eV/Å unless a doubt says otherwise, by our optimiser, in which a learned potential only chooses the next point. Each energy is then a single point from a fresh start, with its total moment held at a whole number. Where a closed shell on a slab had orbitals that polarise easily, or a narrow gap, a start with opposed moments was tried too, and a triplet if that won, if the gap was narrow or, in r²SCAN+rVV10, if one atom had filled and empty levels close together. A molecule with a small gap was tried at other total moments. Other methods began from r²SCAN+rVV10's moments, and on a slab kept an open shell's total. The lowest state is given, and that search can miss a lower one. The values in HSE06-D3(BJ), rev-vdW-DF2 and RPBE are such single points on r²SCAN+rVV10's structures, and not those methods' own minima or saddles. RPBE has no dispersion term, so can put a state that dispersion binds, as it does a large adsorbed molecule, far too high. Short launches in RPBE start each run, seed its spins, and print the charges of r²SCAN+rVV10's orbitals, which they then hold still. Their energies and forces, of which VASP can warn, aren't used. HSE06's exact exchange is on VASP's coarser grid (PRECFOCK = Fast), which by an estimate puts about 1% of such cases off by 0.02 to 0.05 eV, or over 10% of a small value.", "search": "Paths were searched with the potential PET-MAD (PET-MAD-S 1.6, learned from r²SCAN without spin), with D3(BJ) added. From 3 choices of reacting atoms it relaxed 80 poses with the bonds half made, tried to climb from 4 of them to saddles, and drove the bonds from 26 other starts, and found 0 paths. 2 of the lowest paths were then tried in DFT. The record gives one that runs downhill from the gas if there is one, and otherwise the lowest, preferring those without side reactions. Each saddle has a negative curvature in DFT, and was followed down on both sides. A lower path, or another reaction altogether, may exist. Any barrier between the gas and the path's start wasn't searched for in DFT. Beside those counts, a second search from 24 new starts, with another learned potential, offered DFT two further paths. The path that is given came from it. Paths that begin after some other reaction were refused. That was so for 5 of the first search's tries, so another reaction may come first. The lowest product was also sought by a second search, from new starts.", "clusters": "A value “on a cluster” is the slab's in HSE06-D3(BJ), plus the named method's less HSE06-D3(BJ)'s on H21Cl3Ge13, which is cut from each structure around the reacting atoms, with H on its 19 cut bonds. A gas is its own cluster. Those runs are PySCF's, all-electron and scalar-relativistic (X2C), with density fitting and no counterpoise correction. The functionals are in x2c-TZVPPall with added diffuse functions, and the VV10 and rVV10 terms are evaluated on densities that were converged without them. Whatever the cluster leaves out, such as most of a molecule's binding by dispersion, stays the hybrid's. As a test of the cut, the change from r²SCAN+rVV10 to HSE06-D3(BJ) in the barrier differs by 0.03 eV between cluster and slab, or 4% of that value. In six steps of deposition, ωB97M-V's values on a cluster lay a mean 0.07 eV (6%) from its values on the whole slab in our DFT code, mostly binding more, and 0.19 eV (25%) for one adsorption.", "zero_point_terms": "They are harmonic, from the vibrations of 12 atoms at and around the reacting bonds, with all the others held. DFT's are from central differences of 0.03 Å, which soften the turning of an X–H, so that a free H₂'s or HF's reads up to about 200i cm⁻¹. "}, "known_errors": ["Where 17 saddles from the same search were set against experiments, mostly for small molecules on silicon and metals, r²SCAN+rVV10's energy from the gas was off by 0.38 eV on average (70% of their mean size), and too low in 16. Against seven measured activation energies of eliminations from silanes, halodisilanes and germanes in the gas, r²SCAN+rVV10 with zero-point terms was off by 0.18 eV on average (8%), and missed our mark on the changes between like reactions (0.28 eV off, or about 100% of their mean size). On those molecules ωB97M-V (7%) and CCSD(T) (5%) met our marks. The highest step of one atom's removal didn't predict the measured activation energies of eight whole etches of Si and SiO₂, and missed our mark. Three of those, all by halogens or their atoms, had a stage for which no path to a stable product was found, and the other five were off by 0.8 eV on average (about 80%). These checks, and any counts of repeated searches, are from calculations in our DFT code, another code. The quickest 26 of 28 steps that were searched afresh in both codes had the same sort of outcome, though in one a search found only a part of the path. Their r²SCAN+rVV10 barriers and other energies differed by a mean 0.018 eV (under 2%), and by at most 0.05 eV but for two reaction energies (0.13 and 0.28 eV), whose searches probably found different products. The other 2 weren't compared.", "In a random 44 steps with a whole barrier, a harder search from another seed moved that by a mean 0.04 eV (3%), and lowered no highest saddle by over 0.05 eV, but in two it found only a barrier 0.3 or 0.5 eV (5 or 48%) higher. Of eight with a partial or stray path, it lowered one by 1.05 eV (75% of those barriers' mean). Of 11 with no barrier, it gave a saddle in one. ", "Energies are electronic ones, extrapolated to no smearing, with no zero-point, thermal or entropy terms and no spin–orbit coupling. They hold for this slab and coverage, and the slab's size wasn't varied for this case."], "doubts": ["In this step both of the molecule's halves form new bonds. A step in which one atom is taken and the rest escapes as a radical wasn't searched, and may be easier.", "Some of these results are doubtful; see the notes after them."], "reacting_bonds": {"mechanism_searched": "The reacting Ge atom gains Cl, and the Ge atom from which it parts gains Cl.", "site_and_mechanism": "directly", "bonds_to_form": ["Ge46–Cl73", "Ge39–Cl74"], "bonds_to_break": ["Cl73–Cl74", "Ge46–Ge39"]}, "outcome": "Two saddles were found on the path.", "values": [{"quantity": "barrier", "definition": "The energy of saddle 1 less that of the path's start. It's the path's largest rise from a minimum to a later saddle.", "eV": {"r²SCAN+rVV10": 0.77, "HSE06-D3(BJ)": 1.01, "rev-vdW-DF2": 0.61, "RPBE": 0.88, "ωB97M-V on a cluster": 1.36}, "agreement": "The slab's 3 methods with dispersion span 0.40 eV, or 52% of r²SCAN+rVV10's value.", "zero_point_term_to_add_eV": {"r²SCAN+rVV10": -0.01}}, {"quantity": "saddle's energy from the gas", "definition": "The energy of saddle 1 less that of the reactants apart. It's negative where the saddle lies below the gas's level.", "eV": {"r²SCAN+rVV10": 0.5, "HSE06-D3(BJ)": 0.73, "rev-vdW-DF2": 0.33, "RPBE": 0.96, "ωB97M-V on a cluster": 1.14}, "agreement": "The slab's 3 methods with dispersion agree on the sign, and span 0.40 eV, or 80% of r²SCAN+rVV10's value. RPBE, without dispersion, has the same sign as r²SCAN+rVV10.", "zero_point_term_to_add_eV": {"r²SCAN+rVV10": 0.0}}, {"quantity": "reverse barrier, with further reactions", "definition": "The energy of saddle 1 less that of the path's end. It's the largest such rise on the way back from the path's end. It isn't that of the equation as written, since other bonds have changed too (in the path's end, Ge30–Ge39 parted).", "eV": {"r²SCAN+rVV10": 1.01, "HSE06-D3(BJ)": 1.09, "rev-vdW-DF2": 0.99, "RPBE": 0.89, "ωB97M-V on a cluster": 1.58}, "agreement": "The slab's 3 methods with dispersion span 0.10 eV, or 10% of r²SCAN+rVV10's value.", "zero_point_term_to_add_eV": {"r²SCAN+rVV10": -0.02}}, {"quantity": "largest rise", "definition": "Each method's own largest rise from one state to a later one, between the reactants and the products, among the states that it calculated. In r²SCAN+rVV10 it's from the path's start to saddle 1.", "eV": {"r²SCAN+rVV10": 0.77, "HSE06-D3(BJ)": 1.01, "rev-vdW-DF2": 0.61, "RPBE": 0.96, "ωB97M-V on a cluster": 1.36}, "agreement": "The slab's 3 methods with dispersion span 0.40 eV, or 52% of r²SCAN+rVV10's value.", "zero_point_term_to_add_eV": {"r²SCAN+rVV10": -0.01}}, {"quantity": "adsorption energy", "definition": "The energy of the path's start less that of the reactants apart. It's negative where the gas binds, before it reacts. Only places near the reacting sites were searched.", "eV": {"r²SCAN+rVV10": -0.27, "HSE06-D3(BJ)": -0.28, "rev-vdW-DF2": -0.29, "RPBE": 0.09, "ωB97M-V on a cluster": -0.22}, "agreement": "The slab's 3 methods with dispersion agree on the sign, and span 0.02 eV, or 7% of r²SCAN+rVV10's value. RPBE, without dispersion, has the opposite sign to r²SCAN+rVV10.", "zero_point_term_to_add_eV": {"r²SCAN+rVV10": 0.01}}, {"quantity": "reaction energy, with further reactions", "definition": "The energy of the path's end less that of the reactants apart. It's negative where the step releases energy. The product is the minimum in which this path ends, and may not be the lowest. It isn't that of the equation as written, since other bonds have changed too (in the path's end, Ge30–Ge39 parted).", "eV": {"r²SCAN+rVV10": -0.51, "HSE06-D3(BJ)": -0.36, "rev-vdW-DF2": -0.66, "RPBE": 0.08, "ωB97M-V on a cluster": -0.44}, "agreement": "The slab's 3 methods with dispersion agree on the sign, and span 0.30 eV, or 59% of r²SCAN+rVV10's value. RPBE, without dispersion, has the opposite sign to r²SCAN+rVV10.", "zero_point_term_to_add_eV": {"r²SCAN+rVV10": 0.02}}], "rate_constants": {"about": "log₁₀ of rates in s⁻¹ over one saddle at one site, by harmonic transition-state theory. Each takes its method's energies, and r²SCAN+rVV10's quantum vibrations of the atoms that the zero-point terms cover, with those under 50 cm⁻¹ raised to that. The spread is that of the methods with dispersion. It isn't the whole error, since tunnelling, other paths, anharmonic motion and the other atoms' entropy are left out. None is given where a barrier is too low for the theory, or from a molecule that the method binds by under 3kT. They haven't been checked against measurements, and aren't rates of growth or etching.", "tables": [{"of": "From the gas over saddle 1. It's for a free site and an ideal gas at 1 Torr, and holds while adsorbed molecules mostly desorb again. None is given where they would mostly fill the site.", "rates": [{"celsius": 25, "log10_per_second": {"r²SCAN+rVV10": -6.7, "HSE06-D3(BJ)": -10.5, "rev-vdW-DF2": -3.7, "RPBE": -14.5, "ωB97M-V on a cluster": -17.5}, "spread_in_decades": 13.8}, {"celsius": 250, "log10_per_second": {"r²SCAN+rVV10": -2.7, "HSE06-D3(BJ)": -4.8, "rev-vdW-DF2": -1.0, "RPBE": -7.1, "ωB97M-V on a cluster": -8.8}, "spread_in_decades": 7.8}, {"celsius": 600, "log10_per_second": {"r²SCAN+rVV10": -0.4, "HSE06-D3(BJ)": -1.7, "rev-vdW-DF2": 0.6, "RPBE": -3.1, "ωB97M-V on a cluster": -4.1}, "spread_in_decades": 4.7}]}, {"of": "From the path's start over saddle 1. The molecule can desorb instead, so this doesn't rank gases by how readily they react.", "rates": [{"celsius": 25, "log10_per_second": {"r²SCAN+rVV10": -0.7, "HSE06-D3(BJ)": -4.7, "rev-vdW-DF2": 1.9, "RPBE": null, "ωB97M-V on a cluster": -10.7}, "spread_in_decades": 12.6}, {"celsius": 250, "log10_per_second": {"r²SCAN+rVV10": 4.9, "HSE06-D3(BJ)": 2.6, "rev-vdW-DF2": 6.4, "RPBE": null, "ωB97M-V on a cluster": -0.8}, "spread_in_decades": 7.2}, {"celsius": 600, "log10_per_second": {"r²SCAN+rVV10": 7.8, "HSE06-D3(BJ)": 6.4, "rev-vdW-DF2": 8.7, "RPBE": null, "ωB97M-V on a cluster": null}}]}]}, "states": {"about": "All of these are r²SCAN+rVV10's, unless a key names another method. An atom's number is its place in the cell, and a bonded neighbour is any atom within about 1.3 times the sum of the covalent radii, which at a saddle can be a mere contact. Energies count from the surface before the step, with any arriving gas far away. An imaginary wavenumber is from DFT's curvature along a direction that the optimiser's model gave, so its size is roughly a lower limit. Stiff vibrations are the harmonic ones above 1300 cm⁻¹, of the atoms around the reacting bonds alone. A slab's gap and edges are those of the whole thin slab at its k-points, surface states and underside included, so they aren't the material's own. Those points omit Γ, so they can overstate even the slab's gap, and serve only to compare states. Where a molecule has no bound empty level, its LUMO is a state of its box. The dipole is the whole cell's, and is positive where its positive end is on top. Bader's charges are left out where their basins were doubtful, and on a slab with covalent bonds between like atoms, where their signs can mislead. Hirshfeld's are on another scale, and are usually several times smaller. ", "in_order": [{"state": "the surface before the step", "is": "a minimum", "lengths_Å": {"Ge46–Ge39": 2.44}, "stiff_vibrations_per_cm": [2076, 2079], "bonded_neighbours_Å": {"Ge39": "Ge54 2.44, Ge48 2.44, Ge46 2.44, Ge30 2.45", "Ge46": "Cl72 2.20, Ge39 2.44, Ge40 2.44, Ge37 2.44"}, "hirshfeld_charges_e": {"Ge39": 0.0, "Ge46": 0.1}, "gap_eV": {"r²SCAN+rVV10": 1.48, "HSE06-D3(BJ)": 1.82}, "band_edges_from_the_vacuum_eV": {"r²SCAN+rVV10": {"highest_filled": -4.99, "lowest_empty": -3.5}, "HSE06-D3(BJ)": {"highest_filled": -5.17, "lowest_empty": -3.35}}, "dipole_e_Å": -0.22}, {"state": "the arriving gas", "is": "a molecule of Cl₂", "lengths_Å": {"Cl73–Cl74": 1.99}, "bonded_neighbours_Å": {"Cl73": "Cl74 1.99", "Cl74": "Cl73 1.99"}, "hirshfeld_charges_e": {"Cl73": 0.0, "Cl74": 0.0}, "homo_lumo_gap_eV": {"r²SCAN+rVV10": 3.5, "HSE06-D3(BJ)": 4.8}}, {"state": "the path's start", "is": "a minimum", "energy_eV": -0.27, "lengths_Å": {"Ge46–Cl73": 4.25, "Ge39–Cl74": 5.23, "Cl73–Cl74": 2.02, "Ge46–Ge39": 2.44}, "stiff_vibrations_per_cm": [2103, 2105], "bonded_neighbours_Å": {"Ge39": "Ge54 2.44, Ge48 2.44, Ge46 2.44, Ge30 2.46", "Ge46": "Cl72 2.23, Ge40 2.44, Ge37 2.44, Ge39 2.44", "Cl73": "Cl74 2.02", "Cl74": "Cl73 2.02"}, "hirshfeld_charges_e": {"Ge39": 0.0, "Ge46": 0.1, "Cl73": 0.01, "Cl74": -0.02}, "gap_eV": {"r²SCAN+rVV10": 1.21, "HSE06-D3(BJ)": 1.8}, "dipole_e_Å": -0.33}, {"state": "saddle 1", "is": "a saddle", "energy_eV": 0.5, "lengths_Å": {"Ge46–Cl73": 2.6, "Ge39–Cl74": 4.65, "Cl73–Cl74": 2.25, "Ge46–Ge39": 2.75}, "angles_deg": {"Cl74–Cl73–Ge46": 158, "Ge39–Ge46–Cl73": 61, "Cl73–Cl74–Ge39": 22, "Ge46–Ge39–Cl74": 75}, "stiff_vibrations_per_cm": [2104, 2106], "bonded_neighbours_Å": {"Ge39": "Ge48 2.44, Ge54 2.44, Ge30 2.53, Cl73 2.71", "Ge46": "Cl72 2.23, Cl73 2.60, Ge37 2.45, Ge40 2.46", "Cl73": "Cl74 2.25, Ge46 2.60, Ge39 2.71", "Cl74": "Cl73 2.25"}, "hirshfeld_charges_e": {"Ge39": 0.05, "Ge46": 0.12, "Cl73": 0.01, "Cl74": -0.18}, "gap_eV": {"r²SCAN+rVV10": 0.57, "HSE06-D3(BJ)": 0.9}, "dipole_e_Å": -0.75}, {"state": "intermediate 1", "is": "a minimum", "energy_eV": -0.32, "lengths_Å": {"Ge46–Cl73": 2.24, "Ge39–Cl74": 3.18, "Cl73–Cl74": 3.35, "Ge46–Ge39": 3.58}, "stiff_vibrations_per_cm": [2149, 2150], "bonded_neighbours_Å": {"Ge39": "Ge48 2.42, Ge54 2.42, Ge30 2.55, Cl73 2.48", "Ge46": "Cl72 2.19, Cl73 2.24, Ge37 2.44, Ge40 2.44", "Cl73": "Ge46 2.24, Ge39 2.48", "Cl74": "none"}, "hirshfeld_charges_e": {"Ge39": 0.13, "Ge46": 0.18, "Cl73": 0.01, "Cl74": -0.32}, "gap_eV": {"r²SCAN+rVV10": 1.19, "HSE06-D3(BJ)": 1.57}, "dipole_e_Å": -0.62, "other_bonds_since_the_reactants": "Ge39–Cl73 formed"}, {"state": "saddle 2", "is": "a saddle", "energy_eV": -0.26, "lengths_Å": {"Ge46–Cl73": 2.27, "Ge39–Cl74": 2.68, "Cl73–Cl74": 3.21, "Ge46–Ge39": 3.63}, "angles_deg": {"Cl74–Cl73–Ge46": 157, "Ge39–Ge46–Cl73": 40, "Cl73–Cl74–Ge39": 47, "Ge46–Ge39–Cl74": 116}, "stiff_vibrations_per_cm": [2117, 2119], "bonded_neighbours_Å": {"Ge39": "Cl73 2.39, Cl74 2.68, Ge48 2.41, Ge54 2.41, Ge30 2.82", "Ge46": "Cl72 2.20, Cl73 2.27, Ge37 2.44, Ge40 2.44", "Cl73": "Ge46 2.27, Ge39 2.39", "Cl74": "Ge39 2.68"}, "hirshfeld_charges_e": {"Ge39": 0.14, "Ge46": 0.19, "Cl73": 0.01, "Cl74": -0.27}, "gap_eV": {"r²SCAN+rVV10": 1.41, "HSE06-D3(BJ)": 1.77}, "dipole_e_Å": -0.46}, {"state": "the path's end", "is": "a minimum", "energy_eV": -0.51, "lengths_Å": {"Ge46–Cl73": 2.36, "Ge39–Cl74": 2.21, "Cl73–Cl74": 3.29, "Ge46–Ge39": 3.89}, "stiff_vibrations_per_cm": [2053, 2053], "bonded_neighbours_Å": {"Ge39": "Cl74 2.21, Cl73 2.32, Ge48 2.44, Ge54 2.44", "Ge46": "Cl72 2.21, Cl73 2.36, Ge37 2.45, Ge40 2.45", "Cl73": "Ge39 2.32, Ge46 2.36", "Cl74": "Ge39 2.21"}, "hirshfeld_charges_e": {"Ge39": 0.19, "Ge46": 0.2, "Cl73": -0.01, "Cl74": -0.14}, "gap_eV": {"r²SCAN+rVV10": 1.17, "HSE06-D3(BJ)": 1.54}, "dipole_e_Å": -0.15, "other_bonds_since_the_reactants": "Ge39–Cl73 formed, and Ge30–Ge39 parted"}]}, "structures": {"about": "Positions in Å of the reacting groups and the atoms that hold them, with the vacuum along +z. The minima and saddles are r²SCAN+rVV10's. The slab is periodic in its plane, so two bonded atoms may be printed a cell apart.", "the path's start": "Ge30 4.00 4.61 11.64; Ge37 1.97 8.09 14.05; Ge39 4.00 4.58 14.10; Ge40 6.03 8.09 14.04; Ge46 4.01 6.93 14.75; Ge48 6.03 3.45 14.85; Ge54 1.98 3.45 14.85; Cl72 4.02 7.11 16.96; Cl73 4.02 4.49 18.21; Cl74 4.01 2.61 18.94", "saddle 1": "Ge30 4.00 4.68 11.70; Ge37 1.96 8.07 14.06; Ge39 4.00 4.51 14.22; Ge40 6.05 8.06 14.05; Ge46 4.00 7.13 15.03; Ge48 6.06 3.38 14.87; Ge54 1.94 3.37 14.86; Cl72 4.03 8.39 16.88; Cl73 3.97 5.24 16.82; Cl74 3.92 4.31 18.87", "saddle 2": "Ge30 4.00 4.62 11.94; Ge37 1.90 8.11 14.05; Ge39 4.01 4.02 14.69; Ge40 6.11 8.11 14.05; Ge46 4.01 7.61 15.18; Ge48 6.29 3.29 14.97; Ge54 1.72 3.30 14.97; Cl72 4.01 8.75 17.06; Cl73 4.01 5.69 16.39; Cl74 4.01 2.53 16.91", "the path's end": "Ge30 4.00 4.62 12.07; Ge37 1.91 8.11 14.05; Ge39 4.01 3.74 15.70; Ge40 6.10 8.11 14.05; Ge46 4.01 7.60 15.20; Ge48 6.30 3.26 15.03; Ge54 1.71 3.27 15.03; Cl72 4.01 8.86 17.02; Cl73 4.02 5.81 16.75; Cl74 4.01 2.63 17.61"}, "notes_on_the_results": {"doubts": ["By the path's end, Ge30–Ge39 parted too. The equation doesn't show that, and the energies include it.", "Another proposed path, which might be lower, came to nothing in DFT. A fragment took another site first.", "In the path's end Cl73 bridges Ge39 and Ge46, which the equation doesn't show."]}, "run_times": ["search for the step's paths with the learned potential PET-MAD and D3(BJ) (74 atoms): 3,823 s on 16 vCPUs (AMD EPYC).", "starts for a second search with the learned potential PET-MAD and D3(BJ) (74 atoms): 120 s on 8 vCPUs (AMD EPYC).", "searches for saddles and their ends with a learned potential, and not DFT (74 atoms): 220 s on one shared H100.", "single points on a second search's paths with the learned potential PET-MAD and D3(BJ) (74 atoms): 54 s on 4 vCPUs (Intel Xeon).", "search for the lowest product with the learned potential PET-MAD and D3(BJ) (74 atoms): 218 s on 16 vCPUs (AMD EPYC).", "first guesses at the step's saddles with the learned potential PET-MAD and D3(BJ) (74 atoms): 158 s on 16 vCPUs (AMD EPYC).", "relaxations with a learned potential, and not DFT (74 atoms): 48 s on one shared H100.", "checks of the proposed structures with the learned potential PET-MAD and D3(BJ) (74 atoms): 24 s on 8 vCPUs (AMD EPYC).", "single points of a molecule or a capped cluster in HSE06-D3(BJ), ωB97M-V, r²SCAN+rVV10, in a triple-zeta basis, in PySCF, 6 runs (35 to 37 atoms): 595 to 1,061 s each on 32 vCPUs (AMD EPYC, Intel Xeon).", "single points of a molecule or a capped cluster in HSE06-D3(BJ), ωB97M-V, r²SCAN+rVV10, in a triple-zeta basis, in PySCF (2 atoms): 11 s on 8 vCPUs (Intel Xeon)."]}